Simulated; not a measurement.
{"formula": "RhCu5Zn6", "space_group": "Cmmm", "property": "Bader charges", "method": {"name": "r²SCAN, with Bader's analysis of the density", "program": "our DFT code", "known_error": "In our tests on over 100 crystals, our DFT code's and VASP's mean charges of an element differed by 0.01 e in the median, and by about 0.3 e at most, in perchlorates, where our DFT code's match a calculation with all the electrons."}, "notes": ["Sites are numbered by element in the order of the structure's list, and are given only where an element's atoms differ by 0.05 e or more.", "A Bader charge is not an oxidation state: in a salt it's usually smaller, and in an alloy it also counts how the atoms share the space.", "Our own script averages the atoms' charges, and gives any maximum of the density on a bond between two like atoms of a non-metal or metalloid to those atoms.", "Electrons between the atoms, as in an electride, count as an atom's unless the density has a maximum there."], "values": {"mean_charges_e": {"Rh": -0.66, "Cu": -0.12, "Zn": 0.21}, "charges_of_unlike_sites_e": {"Cu1": -0.13, "Cu2": -0.07, "Cu3": -0.17, "Zn1": 0.25, "Zn2": 0.19}, "mean_basin_volumes_Å3": {"Rh": 16.8, "Cu": 12.5, "Zn": 12.0}}, "structure": {"cell": {"a": 3.773, "b": 11.481, "c": 7.007}, "sites": [["Rh", "2a", 0, 0, 0], ["Cu", "2d", 0, 0, 0.5], ["Cu", "4i", 0, 0.329, 0], ["Cu", "4j", 0, 0.3302, 0.5], ["Zn", "4l", 0, 0.5, 0.2532], ["Zn", "8n", 0, 0.166, 0.2515]], "relaxed_in": "r²SCAN", "starting_structure": "a calculated one from the Alexandria database"}, "ground_state": {"method": "r²SCAN", "program": "our DFT code", "energy_above_hull_meV_per_atom": 28, "magnetic_order": "none"}, "run_times": {"this_property": ["Our DFT code, r²SCAN single point with Bader charges (12 atoms, 540 k-points): 57 s on 4 vCPUs (AMD EPYC)."]}}